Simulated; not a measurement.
{"formula": "CsTlSiSeS2", "space_group": "C2/m", "property": "electric field gradients and quadrupole couplings", "method": {"name": "r²SCAN+rVV10", "program": "dft", "known_error": "In our tests on 74 crystals, 83 quadrupole couplings of various elements lay typically 10% from the measured ones, and within 25% four times in five, though small ones can be far off."}, "notes": ["The gradients are for atoms at rest. Vzz is the tensor's principal value of largest size. A coupling is the size of eQVzz/h, for the isotope's tabulated quadrupole moment Q (Stone, IAEA, INDC(NDS)-0833, 2021). A site's number counts its element's sites in the structure's order.", "Spin–orbit coupling is left out, which can move the gradients at and beside Tl. In our tests it moved some heavy elements' by next to nothing, and Bi's in Bi₂Se₃ by over half.", "We haven't compared a gradient at Tl with measurement, so the known error doesn't cover it.", "The remaining notes are on the crystal's structure and ground state.", "The gap in r²SCAN+rVV10 is typically 20 to 30% too narrow, by our tests."], "caution": "Some of these results are doubtful; see the notes after them.", "structure": {"cell": {"a": 13.633, "b": 6.898, "c": 9.928, "beta": 128.33}, "sites": [["Cs", "4i", 0.2156, 0, 0.8385], ["Tl", "4i", 0.4057, 0, 0.6165], ["Si", "4i", 0.1152, 0, 0.1815], ["Se", "4i", 0.1166, 0, 0.4075], ["S", "4g", 0, 0.2333, 0], ["S", "4i", 0.2942, 0, 0.2511]], "relaxed_in": "r²SCAN+rVV10", "starting_structure": "a calculated one from the Open Quantum Materials Database"}, "values": {"sites": {"Cs": {"Vzz_1e21_V_per_m2": 3.18, "asymmetry": 0.03, "isotope": "133Cs", "quadrupole_coupling_size_MHz": 0.264, "highest_NQR_line_MHz": 0.057}, "Tl": {"Vzz_1e21_V_per_m2": -11.6, "asymmetry": 0.31}, "Si": {"Vzz_1e21_V_per_m2": 2.51, "asymmetry": 0.97}, "Se": {"Vzz_1e21_V_per_m2": 23.8, "asymmetry": 0.12}, "S1": {"Vzz_1e21_V_per_m2": -11.2, "asymmetry": 0.72, "Vzz_axis": "at 89° to its shortest bond (to Si)", "isotope": "33S", "quadrupole_coupling_size_MHz": 18.8, "highest_NQR_line_MHz": 10.2}, "S2": {"Vzz_1e21_V_per_m2": 10.7, "asymmetry": 0.29, "Vzz_axis": "towards a neighbouring Si", "isotope": "33S", "quadrupole_coupling_size_MHz": 18.0, "highest_NQR_line_MHz": 9.12}}}, "ground_state": {"method": "r²SCAN+rVV10", "program": "dft", "energy_above_hull_meV_per_atom": 0, "magnetic_order": "none"}, "notes_on_the_results": {"notes": ["By Löwdin's projections, S1's p orbital along the axis of Vzz holds 1.75 electrons, and the two across it 1.42 each on average; S2's p orbital along the axis of Vzz holds 1.34 electrons, and the two across it 1.66 each on average. These counts move charge from anions to cations, so they compare only between sites with like neighbours, and to about 0.03 electron. In our tests such counts followed large changes of a gradient, but not always those of about 10%.", "Where the asymmetry is near 1, Vzz's sign and axis say little."]}, "run_times": {"this_property": ["r²SCAN+rVV10 single point with electric field gradients (12 atoms, 108 k-points): 7 s on 16 vCPUs (AMD EPYC).", "r²SCAN+rVV10 single point (12 atoms, 108 k-points): 14 s on 16 vCPUs (Intel Xeon).", "Together these used 5.6 vCPU-minutes."]}}